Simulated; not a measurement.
{"formula": "TaV2Ga2", "space_group": "P4/mbm", "property": "electric field gradients and quadrupole couplings", "method": {"name": "r²SCAN", "program": "dft", "known_error": "In our tests on 74 crystals, none a known magnet or with a U, 83 quadrupole couplings lay typically 10% from the measured ones, but small ones can be far off, and in four salts with nearly degenerate d orbitals Fe's Mössbauer splittings were mostly 1.6 to 3 times too large."}, "notes": ["The gradients are for atoms at rest. Vzz is the tensor's principal value of largest size. A coupling is the size of eQVzz/h, for the isotope's tabulated quadrupole moment Q (Stone, IAEA, INDC(NDS)-0833, 2021).", "Spin–orbit coupling is left out, which can move the gradients at and beside Ta. In our tests it moved some heavy elements' by next to nothing, and Bi's in Bi₂Se₃ by over half.", "The gradients are those of the magnetic state, whose order, uneven filling of the orbitals or slight distortion can give a site a gradient or an asymmetry that the structure's symmetry forbids. Where it makes a site's atoms differ, the largest is given. An NQR line leaves out the hyperfine field of that order, which would split it."], "caution": "Some of these results are doubtful; see the notes after them.", "structure": {"cell": {"a": 6.789, "c": 3.225}, "sites": [["Ta", "2a", 0, 0, 0], ["V", "4h", 0.1751, 0.6751, 0.5], ["Ga", "4g", 0.3738, 0.8738, 0]], "relaxed_in": "r²SCAN", "starting_structure": "a calculated one from the Alexandria database"}, "values": {"sites": {"Ta": {"Vzz_1e21_V_per_m2": -3.88, "asymmetry": 0.22, "isotope": "181Ta", "quadrupole_coupling_size_MHz": 297, "highest_NQR_line_MHz": 63.4}, "V": {"Vzz_1e21_V_per_m2": 2.39, "asymmetry": 0.72, "isotope": "51V", "quadrupole_coupling_size_MHz": 3.01, "highest_NQR_line_MHz": 0.609}, "Ga": {"Vzz_1e21_V_per_m2": 4.32, "asymmetry": 0.94, "Vzz_axis": "along c", "isotope": "69Ga", "quadrupole_coupling_size_MHz": 17.9, "highest_NQR_line_MHz": 10.2}}}, "ground_state": {"method": "r²SCAN", "program": "dft", "energy_above_hull_meV_per_atom": 68, "magnetic_order": "antiferromagnetic"}, "notes_on_the_results": {"notes": ["By Löwdin's projections, Ga's p orbital along the axis of Vzz holds 0.83 electrons, and the two across it 0.90 each on average. These counts move charge from anions to cations, so they compare only between sites with like neighbours, and to about 0.03 electron. In our tests an imbalance of under 0.2 electron followed the gradient poorly.", "At Ta and V, a coarser mesh of k-points may change the gradient by up to a quarter, or by 0.04 × 10²¹ V/m² where it is small.", "Where the asymmetry is near 1, Vzz's sign and axis say little.", "The remaining notes are on the crystal's structure and ground state.", "Only some starts reach its moments, and DFT often gives such a metal moments that the real one lacks, so this one's may not be real."]}, "run_times": {"this_property": ["r²SCAN single point with electric field gradients, 2 runs (10 atoms, spin-polarised): 2.3 min (1,260 k-points) and 5.3 min (2,736 k-points) on 16 vCPUs (AMD EPYC).", "r²SCAN single point (10 atoms, 550 k-points, spin-polarised): 78 s on 16 vCPUs (AMD EPYC).", "Together these used 2.4 vCPU-hours."]}}